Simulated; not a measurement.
{"formula": "SrMg2InSn2", "space_group": "P-3m1", "property": "Mössbauer parameters", "of": {"nucleus": "119Sn"}, "method": {"name": "r²SCAN", "program": "dft", "known_error": "In our tests its isomer shifts missed 27 measured ones by 0.12 mm/s on average, and its splittings were typically a quarter off, and too large for tin(II)."}, "notes": ["The parameters are for atoms at rest. Velocities are for the γ ray of 23.87 keV. The splitting has the sign of eQVzz, for the excited level's tabulated quadrupole moment Q of −132 mb (Stone, IAEA, INDC(NDS)-0833, 2021).", "The isomer shift is against CaSnO₃ or SnO₂, from the density at the nucleus by a straight line that is fitted to the measured shifts of 27 sites. How well it ranks similar crystals hasn't been tested.", "Spin–orbit coupling is left out, which can move the gradients at and beside In and Sn. In our tests it moved some heavy elements' by next to nothing, and Bi's in Bi₂Se₃ by over half."], "structure": {"cell": {"a": 4.936, "c": 7.797}, "sites": [["Sr", "1a", 0, 0, 0], ["Mg", "2d", "1/3", "2/3", 0.3518], ["In", "1b", 0, 0, 0.5], ["Sn", "2d", "1/3", "2/3", 0.7473]], "relaxed_in": "r²SCAN", "starting_structure": "a calculated one from the Alexandria database"}, "values": {"sites": {"Sn": {"isomer_shift_mm_per_s": 2.12, "quadrupole_splitting_mm_per_s": 0.04}}}, "ground_state": {"method": "r²SCAN", "program": "dft", "energy_above_hull_meV_per_atom": 84, "magnetic_order": "none"}, "notes_on_the_results": {"notes": ["At Sn, a coarser mesh of k-points changes the quadrupole splitting by 0.02 mm/s.", "So its gradient, in 10²¹ V/m², isn't given as a value: Vzz = −0.47 along c (towards a neighbouring Mg) and η = 0.", "By Löwdin's projections, Sn's valence shell holds 1.53 s and 3.42 p electrons, of which the p orbital along the axis of Vzz holds 1.16 electrons, and the two across it 1.13 each on average. These counts move charge from anions to cations, so they compare only between sites with like neighbours, and to about 0.03 electron. In our tests an imbalance of under 0.2 electron followed the gradient poorly. In a few test crystals an s electron was worth about +3.6 mm/s of shift, and a p electron −0.4."]}, "run_times": {"this_property": ["r²SCAN single point with electric field gradients (6 atoms, 3,087 k-points): 10 s on 16 vCPUs (AMD EPYC).", "r²SCAN single point with electric field gradients (6 atoms, 1,352 k-points): 18 s on 4 vCPUs (AMD EPYC).", "r²SCAN single point (6 atoms, 700 k-points): 14 s on 4 vCPUs (AMD EPYC).", "Together these used 4.8 vCPU-minutes."]}}